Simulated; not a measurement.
{"formula": "GdFePoO6", "space_group": "P-31c", "property": "relaxed structure and formation energy", "method": {"name": "r²SCAN+U (U = 2.5 eV on Fe)", "program": "dft", "known_error": "On oxides and halides with a U in our tests, it missed measured formation enthalpies by 0.03 eV per atom and volumes by 1% on average."}, "notes": ["DFT took every step of the relaxation. No distortion of lower symmetry was looked for, except any that an order of spins or orbitals brings, so the crystal may be unstable against one.", "The hull is built from a list of measured and predicted phases of these elements, in the same method. Most of those were relaxed by a learned potential and then loosely by DFT, which in a few left the potential's cell as it was.", "The energies of the metals with a U, and of O₂, F₂ and Cl₂, each have a shift that is fitted to measured formation enthalpies.", "The density takes Po's mass number as 209.", "Our list of phases has no other structure of this formula, so none was compared.", "Nearly all the compounds of Po from which the hull is built are copies of like elements' compounds, so a missing competing phase is likelier than usual.", "Polonium has no stable isotope, so this crystal is radioactive.", "Without spin–orbit coupling, the gap in r²SCAN+U of a compound of Pb, Bi or Po can be far wider than the real one, as it is in PbTe and Bi₂Te₃.", "r²SCAN+U can choose the wrong magnetic order, or give one to a crystal that really has none."], "caution": "Some of these results are doubtful; see the notes after them.", "values": {"formation_energy_eV_per_atom": -1.907, "energy_above_hull_meV_per_atom": 55, "band_gap_eV": 1.5, "gap_is_direct": false, "least_direct_gap_eV": 1.7, "density_g_per_cm3": 7.11, "volume_Å3_per_atom": 13.44, "magnetic_order": "ferromagnetic", "kind_of_order_is_decided_in_this_method": false, "net_moment_μB_per_formula_unit": 12.0, "dimensions_of_bonding": 3, "is_polar": false, "nearest_neighbours_Å": {"Fe–O": 2.03, "Po–O": 2.04, "Gd–O": 2.35}, "neighbours": {"Gd": "6 O at 2.35 Å [GdO₆ octahedron]", "Fe": "6 O at 2.03 Å [FeO₆ octahedron, angles 83 to 93°]", "Po": "6 O at 2.04 Å [PoO₆ octahedron, angles 82 to 93°]", "O": "1 Fe at 2.03 Å, 1 Po at 2.04 Å (Fe–O–Po 97°) and 1 Gd at 2.35 Å"}, "shortest_distances_of_other_pairs_Å": {"Fe–Po": 3.06, "Gd–Fe": 3.94, "Gd–Po": 3.94}, "lowest_mixture_of_other_formulas": [{"formula": "Gd3Fe5O12", "space_group": "Ia-3d", "share_of_atoms": 0.444, "formation_energy_eV_per_atom": -2.545, "structure_is_from": "the Materials Project"}, {"formula": "PoO2", "space_group": "Pbca", "share_of_atoms": 0.311, "formation_energy_eV_per_atom": -1.189, "structure_is_by_analogy": true}, {"formula": "Gd6PoO12", "space_group": "R-3", "share_of_atoms": 0.141, "formation_energy_eV_per_atom": -3.279, "structure_is_by_analogy": true}, {"formula": "O2", "share_of_atoms": 0.104}], "energy_above_that_mixture_meV_per_atom": 55}, "structure": {"cell": {"a": 5.301, "c": 9.942}, "sites": [["Gd", "2b", 0, 0, 0], ["Fe", "2c", "1/3", "2/3", 0.25], ["Po", "2d", "2/3", "1/3", 0.25], ["O", "12i", -0.0018, 0.3583, 0.6377]], "relaxed_in": "r²SCAN+U (U = 2.5 eV on Fe)", "before_relaxation": {"source": "a guess, made by putting other elements into another crystal's structure, with its cell estimated from like compounds, by learned potentials and a fit to DFT's volumes", "left_out_as_compressed": true, "compared_with": "the relaxed cell, which is over 3% larger"}}, "notes_on_the_results": {"notes": ["Spin–orbit coupling is strong in Po, and we haven't tested its effect on these compounds' formation energies. In those of the next element, At, that was about 0.2 eV for each At atom.", "Through its 6 O, Gd shares corners with 6 Fe and 6 Po. Through its 6 O, Fe shares edges with 3 Po, and corners with 6 Gd. Through its 6 O, Po shares edges with 3 Fe, and corners with 6 Gd.", "The formation energy is relative to ferromagnetic hcp Gd, Fe's fitted energy, simple cubic Po and O₂'s fitted energy.", "The PoO₂ in the mixture lies 73 meV per atom below a measured form, which is in space group Fm-3m (COD 1534201).", "The relaxed crystal is itself among the listed phases, one built by analogy with a form of LaFeTeO₆.", "The magnetic order is undecided, since the runs disagree on how the lowest states rank.", "The magnetic order is in doubt, since the runs that ranked the orders may have filled the orbitals differently.", "Occupations of the d shells' natural orbitals, out of 1 for each spin, with U = 2.5 eV on Fe: Fe, majority 1.00 × 2, 0.99 × 3 and minority 0.26 × 2, 0.08 × 3.", "The band gap runs from the top of the valence bands at a point near k = (0.65, −0.31, 0.47) in the majority spin to the bottom of the conduction bands at Γ in the other. The least direct gap within one spin lies at Γ. The calculation leaves out spin–orbit coupling, which may narrow its gap. In our tests on 27 insulators with polonium, it took 0.7 eV off the gap in the median, and up to 1.5. Here k is in the reciprocal axes of the conventional cell.", "Its bands and formation energy have no values with spin–orbit coupling, since the further runs for that didn't find the crystal's magnetic state again. In r²SCAN+U their gaps are 1.03 eV with it and 1.55 eV without it, on their own k-mesh."]}, "run_times": {"relaxation_and_ground_state": ["r²SCAN+U single point, 14 runs (18 atoms, 48 k-points, spin-polarised): from 28 s (light settings) to 15 min on 4 vCPUs (Intel Xeon), summing to 69 min.", "r²SCAN+U single point, 14 runs (spin-polarised): from 15 s (18 atoms, 196 k-points) to 6.9 min (18 atoms, 500 k-points) on 16 vCPUs, summing to 26 min.", "r²SCAN+U relaxation, 13 runs (18 atoms, spin-polarised): from 22 s (108 k-points, 2 steps) to 16 min (96 k-points, 15 steps) on 16 vCPUs, summing to 60 min.", "r²SCAN+U search for the lowest filling of the orbitals, 2 runs (18 atoms, 12 k-points, spin-polarised, light settings): 53 s to 1.7 min each on 4 vCPUs (Intel Xeon).", "r²SCAN+U single point with band energies, 4 runs (18 atoms, 48 k-points, spin-polarised): from 16 s to 51 s (both of those: bands at 52 k-points) on 16 vCPUs, summing to 1.9 min.", "r²SCAN+U single point with band energies, 2 runs (18 atoms, spin-polarised): 92 s (32 k-points, bands at 13 k-points) and 1.7 min (48 k-points, bands at 15 k-points) on 4 vCPUs (Intel Xeon).", "r²SCAN+U+SOC single point with band energies, 2 runs (18 atoms, 32 k-points): 3.3 min (with a search for the band edges over many further k-points) and 4.3 min (bands at 13 k-points) on 16 vCPUs.", "Together these used 30 vCPU-hours."]}}